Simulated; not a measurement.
{"formula": "Hf2GaSb3", "space_group": "P-4m2", "property": "electron–phonon coupling and superconductivity", "method": {"name": "Harmonic phonons and their coupling to the electrons by linear response in r²SCAN, without spin–orbit coupling, and then the isotropic Eliashberg equations, with an assumed μ* of 0.13, the conventional value (arXiv:cond-mat/9604124), which we take at the phonons' root mean square energy", "program": "dft", "known_error": "In our tests on 39 superconductors it gave 0.3 to 5.5 times the measured transition temperature, and typically 1.3 times, on 20 its λ was typically 1.5 times the value inferred from experiment, and a few metals that hardly superconduct, or don't, got transitions of up to 12 K."}, "notes": ["The mesh of phonons stands for a supercell 11 Å wide. The electrons' smearing of 0.4 eV, with which the phonons were calculated, can hide a weak charge-density wave. For the sums over the Fermi surface, the phonons and their coupling were interpolated onto a much denser mesh.", "Our own script gets the gap at 0 K, which is Δ and not 2Δ, from the isotropic transition by Mitrović's fit, the coherence length from that gap, and the penetration depth from λ and the plasma energy, as means over directions for a crystal without defects."], "caution": "Some of these results are doubtful; see the notes after them.", "values": {"electron_phonon_coupling_lambda": 0.43, "lambda_by_the_element_that_moves": {"Hf": 0.15, "Ga": 0.06, "Sb": 0.22}, "three_lowest_branches_share_of_lambda_percent": 22, "most_strongly_coupled_share_of_the_zone_that_gives_half_of_lambda_percent": 44, "superconducting_temperature_K": 0.41, "superconducting_temperature_at_other_mu_star_K": {"0.10": 0.87, "0.16": 0.16}, "superconducting_temperature_anisotropic_K": 0.46, "superconducting_temperature_by_mcmillans_formula_K": 0.46, "superconducting_temperature_by_allen_and_dynes_formula_K": 0.47, "superconducting_gap_meV": 0.063, "london_penetration_depth_nm": 57, "coherence_length_nm": 1500, "sommerfeld_coefficient_with_phonon_enhancement_mJ_per_K2_per_mol_of_formula_units": 6.6, "states_of_both_spins_at_fermi_level_per_eV_per_atom": 0.33, "plasma_energy_eV": 4.1, "root_mean_square_fermi_speed_1e6_m_per_s": 0.66, "coupling_weighted_logarithmic_mean_phonon_energy_meV": 13, "coupling_weighted_root_mean_square_phonon_energy_meV": 15, "lambda_times_mean_square_phonon_energy_meV2": 91, "phonon_energy_below_which_half_of_lambda_lies_meV": 13, "highest_phonon_energy_meV": 26}, "structure": {"cell": {"a": 3.908, "c": 8.686}, "sites": [["Hf", "2g", 0, 0.5, 0.2605], ["Ga", "1a", 0, 0, 0], ["Sb", "1b", 0.5, 0.5, 0], ["Sb", "2g", 0, 0.5, 0.6151]], "relaxed_in": "r²SCAN", "starting_structure": "a calculated one from the Materials Project"}, "ground_state": {"method": "r²SCAN", "program": "dft", "energy_above_hull_meV_per_atom": 0, "magnetic_order": "none"}, "notes_on_the_results": {"notes": ["The anisotropic transition temperature is from equations that let the gap vary over the Fermi surface, and follow the density of states away from the Fermi level. At a quarter of that temperature, the middle 90% of the states at the Fermi level have gaps of 0.051 to 0.088 meV, a spread of 53% of their mean. With a transition under 1 K, that spread is unsure, and isn't among the values.", "With an eighth of the points on the mesh for the Fermi surface, λ comes out within 1%, and the transition within 0.1 K. The full mesh's density of states is within 3% of the converged one. The phonons' own mesh wasn't refined. At q = (0, 0, 0.5), q = (0.5, 0, 0.5) and q = (0.5, 0.5, 0.5) in the reciprocal axes of the cell that is given, where a distortion would double the primitive cell, the phonons are merely interpolated, so an instability there could be missed."]}, "run_times": {"this_property": ["r²SCAN single point, 2 runs (6 atoms): 9 s (64 k-points) and 27 s (648 k-points) on 4 vCPUs (AMD EPYC).", "r²SCAN relaxation (6 atoms, 294 k-points, 2 steps): 21 s on 4 vCPUs (AMD EPYC).", "r²SCAN DFPT electron–phonon coupling with its ground state, Boltzmann resistivity and Eliashberg equations (6 atoms, 216 k-points, 8-point q-mesh, 4,096-point fine k- and q-mesh): 42 min on 16 vCPUs (Intel Xeon).", "Together these used 11 vCPU-hours."]}}